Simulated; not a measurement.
{"material": "amorphous Si₈₄Al₁₆ oxynitride with 60% N", "family": "silicate glasses and oxynitrides", "design": {"base": "Si", "second": "Al", "second_percent": 16, "third": null, "third_percent": 0, "fourth": null, "fourth_percent": 0, "nitrogen": 60}, "nominal_atomic_percent": {"Al": 6.46, "N": 35.78, "O": 23.85, "Si": 33.91}, "method": "One cell of this glass, which learned potentials quenched from the melt and DFT then relaxed. One cell's values scatter about the glass's. Springs kept the hot anions from pairing. So fast a quench leaves more disorder than a real glass has, and the composition may really crystallise or unmix. VASP then calculated the cells in r²SCAN+rVV10 at one k-point, without spin. A cell counts as relaxed if no force is over 0.15 eV/Å. A learned potential proposes how the ions follow a strain or a field, and directions in which it slides are pinned. That can leave one cell's modulus a fifth too high. The moduli are Voigt's averages, an upper bound. Neighbours are counted within 1.32 times the cation's usual distance to its three nearest anions, and their means are over the cations. The mean bond length averages each kind of bond's median. The formation energy is from the elements' crystals and molecules, whose runs had their own cutoff and k-meshes, with no correction. The electrons' responses are plain r²SCAN's. The spectrum is of independent electrons on a finer mesh, with the empty bands raised by HSE06's shift. Tauc's line is fitted where α is 30,000 to 200,000 per cm, and no gap is given where it ends well below the cells' lowest transitions. The index is at 633 nm, from ε∞ in a finite field, with that spectrum's dispersion.", "check_against_measurements": {"summary": "Against measurements on dense films and bulk glasses of oxides and oxynitrides, this method's mean error, and its root-mean-square error in a change, were: density 1% low and 5% (45 cases); Young's modulus 18% low and 21% (29 cases); index 1% high and 3% (34 cases); dielectric constant κ 3% low and 37% (76 cases); Tauc gap 13% low and 23% (31 cases, and 1 with no value). Over amorphous materials of all sorts, they were 1% high and 2% for 50 bond lengths, and 1% high and 13% for 53 coordination numbers. No formation energy or thermal conductivity was compared.", "properties": {"density": {"bar": "met", "least_change_taken_as_resolved": "12%"}, "Young's modulus": {"bar": "missed, with an error in a change of 21% (23% among films), against a bar of 11% and 64% for predicting no change", "least_change_taken_as_resolved": "26%"}, "refractive index": {"bar": "missed, with an error in a change of 4.1% among films, against a bar of 3.5% and 19% for predicting no change", "least_change_taken_as_resolved": "7%"}, "dielectric constant κ": {"bar": "missed, with an error in a change of 37% (45% among films), against a bar of 15% and 90% for predicting no change", "least_change_taken_as_resolved": "45%"}, "Tauc gap": {"bar": "missed, with an error in a change of 23%, against a bar of 9% and 39% for predicting no change", "least_change_taken_as_resolved": "26%"}, "mean bond length": {"bar": "missed, with an error in a change of 2.7% among films, against a bar of 2% and 22% for predicting no change", "least_change_taken_as_resolved": "4%"}, "mean coordination number": {"bar": "missed, with an error in a change of 13% (15% among films), against a bar of 10% and 69% for predicting no change", "least_change_taken_as_resolved": "17%"}}}, "atoms_in_the_cell": {"Al": 6, "N": 36, "O": 23, "Si": 34}, "density_g_per_cm3": 2.941, "youngs_modulus_gpa": 181.243, "mean_coordination": 4.05, "mean_bond_length_angstrom": 1.731, "formation_energy_ev_per_atom": -1.757, "static_dielectric_constant": 8.229, "refractive_index": 1.865, "tauc_gap_ev": 4.771, "bulk_modulus_gpa": 121.084, "shear_modulus_gpa": 72.467, "electronic_dielectric_constant": 3.395, "hse06_gap_between_levels_at_gamma_ev": 3.582, "failures": [], "structure_from_the_learned_potential": {"cubic_cell_side_angstrom": 10.416, "positions_angstrom": {"Al": [[0.429, 7.563, 7.501], [6.936, 2.589, 0.23], [1.628, 3.087, 1.228], [4.372, 0.272, 2.093], [6.019, 10.125, 9.942], [6.957, 7.519, 5.623]], "N": [[0.656, 7.221, 5.692], [8.769, 0.983, 6.778], [2.773, 2.803, 10.353], [9.403, 8.1, 3.301], [7.952, 1.468, 1.343], [2.706, 0.73, 4.619], [6.194, 2.385, 7.093], [4.504, 1.934, 2.764], [1.167, 5.131, 3.784], [7.746, 4.499, 8.302], [4.7, 9.41, 8.854], [6.614, 7.615, 3.776], [6.995, 3.294, 3.347], [9.991, 10.111, 1.851], [3.358, 5.95, 5.557], [10.084, 6.149, 8.308], [5.342, 7.979, 6.501], [4.386, 7.452, 2.111], [8.311, 3.494, 5.729], [3.026, 5.284, 1.216], [6.111, 4.802, 5.688], [4.746, 4.735, 3.352], [4.805, 0.227, 6.181], [3.953, 3.02, 5.316], [7.874, 1.987, 9.183], [0.006, 3.352, 8.66], [9.568, 3.334, 2.794], [8.556, 1.072, 4.027], [1.927, 2.725, 2.953], [8.449, 8.724, 5.654], [7.012, 10.023, 7.874], [0.349, 2.28, 5.095], [0.59, 4.678, 1.093], [0.276, 9.88, 4.692], [9.997, 9.144, 7.903], [1.48, 7.491, 2.022]], "O": [[3.115, 8.591, 5.192], [3.036, 7.775, 10.226], [2.083, 5.195, 8.942], [1.204, 0.671, 7.073], [5.374, 1.482, 10.085], [7.888, 9.646, 10.341], [5.802, 3.677, 1.061], [3.739, 1.922, 7.942], [1.175, 4.732, 6.536], [7.221, 7.779, 1.526], [5.651, 9.704, 1.314], [1.937, 9.808, 9.134], [7.753, 6.6, 6.846], [8.648, 5.878, 1.873], [8.496, 3.868, 0.288], [4.501, 4.099, 9.262], [2.969, 9.781, 1.582], [10.194, 0.634, 9.78], [4.847, 9.674, 3.549], [8.225, 5.782, 4.239], [2.742, 7.811, 7.621], [9.714, 7.881, 0.502], [7.704, 7.066, 9.39]], "Si": [[9.099, 2.006, 5.488], [4.142, 2.45, 9.413], [8.14, 7.996, 0.169], [8.017, 6.931, 3.016], [9.04, 0.408, 0.523], [4.244, 5.809, 2.216], [7.015, 3.89, 6.885], [8.374, 6.101, 8.196], [7.384, 1.317, 7.735], [9.384, 4.493, 1.513], [9.506, 10.19, 3.508], [3.736, 7.49, 6.237], [8.859, 3.39, 9.08], [3.9, 9.965, 4.908], [10.41, 8.384, 1.879], [9.991, 8.298, 4.983], [0.68, 4.756, 8.13], [2.941, 8.188, 1.369], [4.495, 4.681, 5.125], [3.151, 8.761, 8.954], [8.621, 9.681, 7.02], [0.594, 3.387, 3.775], [5.459, 9.473, 7.314], [1.168, 0.764, 5.434], [0.585, 10.414, 8.461], [4.625, 1.924, 6.563], [3.064, 4.506, 9.993], [5.485, 3.309, 2.59], [1.539, 5.784, 5.36], [8.237, 2.221, 2.83], [1.47, 5.714, 2.102], [7.447, 4.402, 4.581], [5.775, 8.449, 2.563], [3.241, 2.192, 3.901]]}}, "structure_relaxed_by_dft": {"cubic_cell_side_angstrom": 10.394, "positions_angstrom": {"Al": [[0.502, 7.557, 7.516], [6.906, 2.598, 0.235], [1.61, 3.068, 1.21], [4.373, 0.271, 2.068], [6.007, 10.099, 9.9], [6.932, 7.502, 5.612]], "N": [[0.653, 7.202, 5.7], [8.745, 0.975, 6.781], [2.752, 2.794, 10.311], [9.4, 8.065, 3.307], [7.915, 1.468, 1.356], [2.703, 0.72, 4.596], [6.173, 2.383, 7.088], [4.499, 1.925, 2.749], [1.173, 5.122, 3.772], [7.742, 4.498, 8.295], [4.667, 9.392, 8.83], [6.605, 7.588, 3.764], [6.969, 3.295, 3.35], [9.955, 10.094, 1.86], [3.333, 5.925, 5.563], [10.079, 6.141, 8.299], [5.313, 7.945, 6.501], [4.392, 7.434, 2.087], [8.284, 3.486, 5.73], [3.041, 5.274, 1.184], [6.089, 4.793, 5.681], [4.705, 4.719, 3.35], [4.798, 0.219, 6.157], [3.937, 3.006, 5.302], [7.854, 1.982, 9.176], [0.012, 3.326, 8.649], [9.543, 3.335, 2.795], [8.528, 1.081, 4.037], [1.924, 2.723, 2.936], [8.42, 8.707, 5.652], [6.98, 9.996, 7.875], [0.351, 2.264, 5.076], [0.598, 4.67, 1.085], [0.274, 9.857, 4.693], [9.988, 9.123, 7.895], [1.487, 7.473, 2.027]], "O": [[3.11, 8.563, 5.16], [3.013, 7.743, 10.197], [2.092, 5.178, 8.892], [1.21, 0.663, 7.059], [5.358, 1.482, 10.053], [7.889, 9.638, 10.309], [5.784, 3.698, 1.065], [3.715, 1.9, 7.911], [1.148, 4.699, 6.507], [7.222, 7.781, 1.522], [5.651, 9.683, 1.285], [1.924, 9.81, 9.148], [7.741, 6.57, 6.814], [8.618, 5.871, 1.856], [8.484, 3.85, 0.299], [4.499, 4.078, 9.224], [2.963, 9.764, 1.566], [10.168, 0.655, 9.769], [4.855, 9.657, 3.527], [8.222, 5.762, 4.228], [2.675, 7.822, 7.599], [9.713, 7.865, 0.505], [7.695, 7.08, 9.353]], "Si": [[9.08, 2.003, 5.492], [4.114, 2.433, 9.381], [8.142, 7.991, 0.166], [8.018, 6.919, 3.017], [9.014, 0.427, 0.533], [4.282, 5.782, 2.163], [6.994, 3.895, 6.885], [8.372, 6.098, 8.172], [7.357, 1.313, 7.731], [9.376, 4.494, 1.511], [9.482, 10.187, 3.519], [3.706, 7.466, 6.22], [8.841, 3.381, 9.073], [3.899, 9.938, 4.879], [0.007, 8.373, 1.888], [9.966, 8.275, 4.989], [0.677, 4.732, 8.108], [2.942, 8.165, 1.367], [4.474, 4.668, 5.111], [3.125, 8.752, 8.947], [8.604, 9.651, 7.024], [0.596, 3.38, 3.768], [5.43, 9.447, 7.299], [1.176, 0.76, 5.419], [0.578, 0.015, 8.452], [4.61, 1.913, 6.539], [3.063, 4.498, 9.962], [5.461, 3.311, 2.596], [1.522, 5.767, 5.347], [8.21, 2.224, 2.835], [1.49, 5.696, 2.094], [7.43, 4.398, 4.577], [5.776, 8.423, 2.539], [3.233, 2.185, 3.88]]}}, "run_times": ["melt and quench on the learned potential PET-MAD-S 1.6 (with VASP's single points, to correct its pressure), 6 runs (97 to 104 atoms): 4,328 to 9,975 s each on 4 vCPUs (AMD EPYC, Intel Xeon).", "r²SCAN+rVV10 relaxation in VASP, 6 runs (97 to 104 atoms): 237 to 324 s each on 16 vCPUs (AMD EPYC, Intel Xeon).", "r²SCAN response to a field in VASP, 4 runs (99 to 104 atoms): 516 to 1,308 s each on 16 vCPUs (AMD EPYC, Intel Xeon).", "r²SCAN+rVV10 force constants in VASP, 4 runs (99 to 104 atoms): 368 to 722 s each on 16 vCPUs (AMD EPYC).", "r²SCAN+rVV10 elastic constants in VASP, 6 runs (97 to 104 atoms): 475 to 912 s each on 16 vCPUs (AMD EPYC, Intel Xeon).", "HSE06 levels in VASP, 4 runs (99 to 104 atoms): 88 to 159 s each on 16 vCPUs (AMD EPYC, Intel Xeon).", "r²SCAN optical spectrum in VASP, 4 runs (99 to 104 atoms): 246 to 602 s each on 16 vCPUs (AMD EPYC, Intel Xeon)."]}